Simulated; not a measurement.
{"material": "amorphous SiO₂/largely crystalline HfO₂ with an oxide layer of 75% Sn and 25% Na", "family": "dipole layers between amorphous silica and largely crystalline hafnia", "design": {"dopant": "Na", "codopant": "Sn", "share": 75}, "added_cations_1e14_per_cm2": {"Na": 1.81, "Sn": 5.44}, "method": "Learned potentials made this structure. NEP89 quenched the two films, and PET-MAD relaxed them, and then, with every mass set to 25 u, melted the middle of the stack at 5000 K, held it at 3200 K for 4.5 ps, cooled it to 1400 K in 9 ps and then to 100 K, and relaxed it. r²SCAN at 500 eV (PAW, Γ point, dipole correction) then relaxed it for up to 12 steps, towards 0.12 eV/Å. Atoms tagged 0 stayed where the potentials put them, and those tagged 2 moved as one body. The undoped stacks' and crystalline oxides' values were calculated beforehand in the DFT code, with the same PAW files. A threshold shift is the vacuum step of a blank, which is the same stack with a layer of HfO₂, less this stack's.", "check_against_measurements": "This method missed its check: for six elements, differences between mean shifts were 0.32 V off, where 0.25 was allowed and predicting no change gives 0.44. That supports a large change's direction, and not its size. The other quantities are unchecked. No measured shift was compared for Na. No measured shift was compared for Sn.", "limits": "There is no silicon channel, gate metal or fixed charge, and the layer was put at the interface by hand. The potentials have no explicit long-range electrostatics. PET-MAD's energies favour large dipoles more than r²SCAN's do, so it probably exaggerates differences between layers. The slab's free faces can set its gap. The melt's height is fixed by an assumed volume for each oxide, which the added thickness mostly repeats.", "note": "This is one small glass. Its step scatters from glass to glass by 0.6 to 1.2 V, depending on the layer, so only the mean of many is a prediction. A state's shares are as the DFT code divides it among the atoms, and another division would give other shares.", "zero_of_the_shifts": "The blank only adds HfO₂ to HfO₂, which should shift nothing, yet its vacuum step lies 0.26 ± 0.05 V from that of the stack with no layer, for an unknown cause. So the zero of these shifts is unsure by about that much, and those from the blank were mostly more negative than the measured ones.", "threshold_shift_of_all_cells_V": {"mean": -0.454, "standard_error": 0.077, "cells": 123, "mean_from_the_stack_with_no_layer": -0.196}, "r2SCAN": {"vacuum_step_hafnia_less_silica_eV": -1.477, "slab_gap_eV": 2.802, "highest_filled_state_shares": {"O": 0.95, "Si": 0.0, "Hf": 0.02, "Na": 0.01, "Sn": 0.01}, "lowest_empty_state_shares": {"O": 0.58, "Si": 0.04, "Hf": 0.03, "Na": 0.01, "Sn": 0.34}, "threshold_shift_V": 0.138, "largest_force_left_eV_per_angstrom": 0.118, "dopants": {"Na": {"effective_coordination_number": 4.29, "oxygen_bond_angstrom": 2.366, "share_of_its_oxygens_on_Si": 0.78, "share_of_its_oxygens_on_Hf": 0.22}, "Sn": {"effective_coordination_number": 4.98, "oxygen_bond_angstrom": 2.041, "share_of_its_oxygens_on_Si": 0.56, "share_of_its_oxygens_on_Hf": 0.36}}, "Si_O_Si_bridges": 41, "oxygens_on_one_Si": 14, "O_O_bonds": 0}, "structure_from_the_learned_potentials": {"cell_angstrom": [10.5, 10.5, 29.0], "elements": "O Si O O O O Si O O O Si O O O Si O O Si O Si O Si O O O Si O Si Si O Si Si O O O O Si O O O O O Si O O O O O Si Si Si Si O O O O O O O O Si O O Si Si Si O O Si O Si O Hf O O O Hf Hf Hf O O O Hf Hf O O O Hf Hf O O Hf O O O O Hf O O Hf Hf Hf O O O O O O Hf O Hf O O O O O Hf O Hf Hf O Hf O Hf O O O O O O Hf O Hf O O O O O Hf Hf O O O O Na O Sn Sn O O O O Sn Sn O O O Sn Sn O O O Na O O", "tags": "101011110110010110111010100010111101110000100001001010100100000101101100222222211122122112121111122112221122211121212121212121212211221212111211111111111111111111111", "positions_angstrom": [[1.847, 1.85, 13.351], [9.276, 6.598, 8.733], [0.838, 10.075, 9.572], [2.996, 5.014, 5.016], [0.892, 2.238, 10.896], [6.779, 10.189, 10.559], [9.73, 5.86, 14.215], [9.093, 0.94, 10.409], [1.563, 6.036, 6.747], [8.689, 6.167, 10.175], [10.07, 10.173, 10.68], [9.256, 2.443, 7.3], [2.486, 1.594, 8.74], [7.437, 9.167, 12.925], [8.118, 1.306, 7.189], [6.896, 4.289, 14.63], [6.397, 5.85, 12.645], [5.619, 5.34, 8.287], [2.789, 0.542, 11.114], [2.391, 0.159, 9.575], [0.777, 6.268, 14.569], [3.418, 9.474, 7.27], [9.964, 0.76, 14.599], [8.483, 7.932, 8.214], [0.418, 10.442, 12.056], [4.455, 5.193, 5.719], [5.246, 6.572, 5.356], [1.819, 4.564, 6.083], [3.154, 10.348, 15.344], [4.248, 5.209, 7.376], [2.057, 5.205, 14.59], [1.114, 3.661, 10.17], [2.412, 4.838, 13.055], [6.413, 7.733, 10.888], [0.328, 7.123, 8.679], [5.71, 5.359, 9.901], [7.435, 8.932, 11.326], [2.683, 4.109, 10.517], [0.644, 3.569, 8.587], [4.739, 2.2, 7.433], [10.146, 8.079, 6.305], [4.772, 8.794, 6.694], [9.224, 5.226, 11.409], [6.522, 4.073, 7.768], [7.016, 1.912, 6.155], [3.622, 9.763, 8.872], [6.17, 6.789, 7.814], [6.638, 2.226, 10.965], [5.922, 2.996, 6.677], [5.887, 7.631, 6.441], [7.478, 1.11, 10.2], [8.675, 8.676, 6.789], [9.057, 8.899, 10.876], [8.685, 10.321, 6.838], [0.174, 4.734, 10.885], [0.257, 4.085, 5.98], [2.465, 3.141, 6.604], [8.583, 6.654, 15.043], [2.119, 8.528, 7.123], [7.323, 1.287, 8.604], [10.026, 3.853, 7.433], [3.101, 0.407, 6.537], [5.366, 3.873, 5.417], [5.684, 6.337, 11.261], [0.922, 7.451, 7.186], [1.499, 1.186, 11.974], [4.701, 3.668, 12.206], [9.201, 5.213, 7.834], [3.49, 4.706, 11.866], [4.073, 6.22, 11.562], [3.167, 1.871, 7.285], [7.318, 8.254, 5.951], [9.748, 2.393, 22.455], [8.393, 9.397, 23.915], [3.142, 5.893, 23.925], [8.392, 5.893, 23.917], [9.761, 5.892, 22.448], [7.091, 4.14, 23.554], [9.76, 9.394, 22.446], [9.521, 5.844, 20.298], [10.078, 9.381, 16.45], [7.01, 5.653, 19.644], [1.846, 7.643, 23.555], [7.098, 7.644, 23.546], [9.626, 2.494, 20.326], [8.334, 0.657, 21.965], [5.943, 2.395, 23.983], [8.987, 0.475, 16.292], [8.054, 7.477, 19.85], [3.084, 4.136, 21.974], [6.902, 0.361, 18.755], [1.838, 0.645, 23.562], [6.243, 5.956, 16.62], [6.399, 8.055, 18.759], [9.219, 7.575, 18.316], [1.126, 7.399, 17.163], [5.729, 9.634, 17.657], [0.69, 2.393, 23.984], [5.613, 4.141, 22.17], [5.765, 2.314, 18.649], [3.086, 3.95, 19.829], [4.508, 5.894, 22.452], [0.365, 4.141, 22.172], [5.953, 5.898, 23.975], [6.886, 1.512, 13.792], [1.047, 7.487, 19.682], [3.097, 7.645, 21.971], [5.612, 0.647, 22.17], [4.496, 2.395, 22.461], [4.501, 0.76, 18.235], [3.113, 0.676, 19.761], [1.992, 9.703, 18.957], [5.954, 9.392, 23.976], [9.195, 4.706, 17.901], [5.623, 7.645, 22.158], [5.721, 8.174, 14.849], [7.091, 0.646, 23.554], [7.153, 2.563, 20.035], [4.508, 9.395, 22.454], [0.119, 9.116, 18.343], [3.134, 2.396, 23.943], [2.985, 7.788, 19.837], [8.335, 4.134, 21.966], [8.455, 4.105, 19.774], [0.701, 5.897, 23.979], [3.948, 9.468, 16.565], [3.142, 9.396, 23.926], [2.026, 2.286, 19.63], [0.364, 0.648, 22.171], [3.083, 0.657, 21.976], [5.438, 5.997, 18.359], [4.185, 9.368, 20.352], [1.84, 4.14, 23.561], [8.385, 2.395, 23.934], [4.091, 5.997, 20.265], [0.375, 7.644, 22.162], [4.654, 4.075, 18.447], [8.348, 7.646, 21.961], [8.506, 0.834, 19.868], [0.245, 6.057, 18.423], [9.241, 9.358, 20.26], [0.7, 9.391, 23.978], [4.467, 2.322, 20.362], [1.757, 4.938, 18.82], [0.113, 9.097, 14.113], [9.613, 4.285, 14.609], [2.845, 7.703, 16.218], [6.669, 3.241, 12.775], [6.975, 10.267, 16.134], [7.089, 2.926, 17.318], [2.214, 0.992, 15.966], [9.712, 2.416, 16.441], [8.339, 3.897, 16.137], [0.829, 2.169, 15.073], [1.715, 3.896, 15.457], [4.33, 0.296, 14.33], [9.666, 0.473, 18.295], [6.2, 10.132, 14.177], [6.602, 6.397, 14.659], [3.281, 6.042, 15.279], [2.277, 9.046, 14.824], [8.296, 4.014, 11.86], [4.484, 2.296, 10.338], [9.521, 6.229, 12.652], [3.863, 7.31, 17.998]]}, "structure_after_r2SCAN": {"cell_angstrom": [10.5, 10.5, 29.0], "elements": "O Si O O O O Si O O O Si O O O Si O O Si O Si O Si O O O Si O Si Si O Si Si O O O O Si O O O O O Si O O O O O Si Si Si Si O O O O O O O O Si O O Si Si Si O O Si O Si O Hf O O O Hf Hf Hf O O O Hf Hf O O O Hf Hf O O Hf O O O O Hf O O Hf Hf Hf O O O O O O Hf O Hf O O O O O Hf O Hf Hf O Hf O Hf O O O O O O Hf O Hf O O O O O Hf Hf O O O O Na O Sn Sn O O O O Sn Sn O O O Sn Sn O O O Na O O", "tags": "101011110110010110111010100010111101110000100001001010100100000101101100222222211122122112121111122112221122211121212121212121212211221212111211111111111111111111111", "positions_angstrom": [[1.896, 1.896, 13.27], [9.276, 6.598, 8.733], [0.848, 10.053, 9.534], [2.996, 5.014, 5.016], [0.873, 2.251, 10.86], [6.811, 10.131, 10.5], [9.772, 5.808, 14.104], [9.108, 0.903, 10.376], [1.563, 6.036, 6.747], [8.663, 6.15, 10.151], [10.095, 10.148, 10.645], [9.256, 2.443, 7.3], [2.486, 1.594, 8.74], [7.518, 9.219, 12.897], [8.118, 1.306, 7.189], [6.93, 4.27, 14.54], [6.446, 5.807, 12.58], [5.619, 5.34, 8.287], [2.792, 0.552, 11.082], [2.39, 0.153, 9.555], [0.79, 6.264, 14.488], [3.418, 9.474, 7.27], [9.885, 0.999, 14.345], [8.483, 7.932, 8.214], [0.442, 10.447, 12.009], [4.455, 5.193, 5.719], [5.246, 6.572, 5.356], [1.819, 4.564, 6.083], [3.13, 10.482, 15.052], [4.248, 5.209, 7.376], [2.1, 5.241, 14.525], [1.129, 3.677, 10.156], [2.427, 4.827, 13.001], [6.438, 7.721, 10.902], [0.328, 7.123, 8.679], [5.72, 5.348, 9.892], [7.48, 8.909, 11.308], [2.709, 4.089, 10.489], [0.644, 3.569, 8.587], [4.739, 2.2, 7.433], [10.146, 8.079, 6.305], [4.772, 8.794, 6.694], [9.219, 5.206, 11.363], [6.522, 4.073, 7.768], [7.016, 1.912, 6.155], [3.622, 9.763, 8.872], [6.17, 6.789, 7.814], [6.647, 2.137, 11.002], [5.922, 2.996, 6.677], [5.887, 7.631, 6.441], [7.496, 1.062, 10.186], [8.675, 8.676, 6.789], [9.1, 8.865, 10.853], [8.685, 10.321, 6.838], [0.196, 4.761, 10.869], [0.257, 4.085, 5.98], [2.465, 3.141, 6.604], [8.589, 6.448, 15.027], [2.119, 8.528, 7.123], [7.323, 1.287, 8.604], [10.026, 3.853, 7.433], [3.101, 0.407, 6.537], [5.366, 3.873, 5.417], [5.699, 6.325, 11.237], [0.922, 7.451, 7.186], [1.503, 1.203, 11.922], [4.737, 3.654, 12.196], [9.201, 5.213, 7.834], [3.526, 4.682, 11.835], [4.096, 6.204, 11.552], [3.167, 1.871, 7.285], [7.318, 8.254, 5.951], [9.724, 2.56, 22.173], [8.369, 9.564, 23.634], [3.118, 6.059, 23.643], [8.369, 6.059, 23.635], [9.737, 6.058, 22.166], [7.067, 4.307, 23.272], [9.737, 9.561, 22.164], [9.551, 5.999, 20.016], [9.941, 9.557, 16.123], [7.035, 5.788, 19.408], [1.822, 7.809, 23.273], [7.074, 7.81, 23.264], [9.592, 2.616, 20.053], [8.31, 0.824, 21.683], [5.919, 2.562, 23.701], [8.832, 0.647, 15.97], [8.088, 7.625, 19.585], [3.061, 4.302, 21.692], [6.702, 0.473, 18.691], [1.814, 0.812, 23.28], [6.175, 6.056, 16.455], [6.395, 8.157, 18.619], [9.208, 7.728, 18.009], [1.157, 7.64, 16.899], [5.54, 9.726, 17.616], [0.666, 2.56, 23.703], [5.59, 4.307, 21.888], [5.719, 2.451, 18.35], [3.084, 4.134, 19.543], [4.484, 6.06, 22.171], [0.341, 4.307, 21.89], [5.929, 6.065, 23.693], [6.965, 1.478, 13.872], [0.976, 7.685, 19.398], [3.073, 7.812, 21.689], [5.588, 0.814, 21.888], [4.472, 2.561, 22.18], [4.372, 0.966, 17.948], [3.029, 0.883, 19.485], [1.899, 9.9, 18.734], [5.93, 9.558, 23.694], [9.199, 4.839, 17.653], [5.599, 7.811, 21.877], [5.622, 8.125, 14.534], [7.067, 0.812, 23.272], [7.113, 2.771, 19.731], [4.484, 9.561, 22.172], [0.043, 9.306, 18.017], [3.11, 2.563, 23.661], [2.911, 7.975, 19.564], [8.311, 4.301, 21.684], [8.466, 4.255, 19.529], [0.677, 6.063, 23.697], [3.964, 9.621, 16.256], [3.118, 9.563, 23.645], [1.982, 2.514, 19.32], [0.34, 0.814, 21.889], [3.059, 0.823, 21.694], [5.436, 6.182, 18.21], [4.169, 9.549, 20.015], [1.816, 4.307, 23.279], [8.361, 2.562, 23.652], [4.072, 6.178, 20.0], [0.351, 7.81, 21.88], [4.672, 4.243, 18.206], [8.324, 7.812, 21.679], [8.407, 0.988, 19.601], [0.251, 6.249, 18.123], [9.22, 9.518, 19.991], [0.676, 9.557, 23.696], [4.426, 2.48, 20.091], [1.826, 5.222, 18.536], [0.057, 9.224, 13.952], [9.721, 4.203, 14.387], [2.893, 7.862, 15.95], [6.712, 3.178, 12.761], [6.828, 10.215, 16.066], [7.143, 2.82, 17.006], [2.185, 1.056, 15.779], [9.769, 2.493, 16.331], [8.411, 3.953, 15.956], [0.814, 2.292, 14.938], [1.794, 3.953, 15.424], [4.314, 0.38, 14.019], [9.456, 0.575, 17.986], [6.144, 10.092, 14.097], [6.591, 6.392, 14.532], [3.309, 6.13, 15.159], [2.271, 9.159, 14.542], [8.314, 3.975, 11.8], [4.478, 2.21, 10.388], [9.485, 6.252, 12.584], [3.93, 7.616, 17.773]]}, "run_times": ["melt and quench of 2 cells with the learned potential PET-MAD, 64 runs (165 atoms): 2,116 to 9,102 s each on 4 vCPUs (AMD EPYC, Intel Xeon).", "r²SCAN relaxation, 128 runs (165 atoms): 138 to 1,027 s each on 16 vCPUs (AMD EPYC, Intel Xeon).", "HSE06 single point, 4 runs (165 atoms): 750 to 912 s each on 16 vCPUs (Intel Xeon)."]}